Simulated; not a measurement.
{"formula": "Tl2AlCr2S6", "space_group": "C2/m", "property": "relaxed structure and formation energy", "method": {"name": "r²SCAN", "program": "our DFT code", "known_error": "On magnetic metals in our tests, it missed measured formation enthalpies by 0.08 eV per atom and volumes by 2% on average. Its competing phases and elements may have used any of our builds. Put on one zero, their energies agreed within 0.13 meV per atom in nine of ten, but about one magnetic run in fifty ended in another state."}, "notes": ["A learned potential took the relaxation's first steps, and DFT finished it. No distortion of lower symmetry was looked for, except any that an order of spins or orbitals brings, so the crystal may be unstable against one.", "The values with spin–orbit coupling rest on a further run, with no atom moved and the spins started along c. All the others leave it out. In our tests on six compounds, our DFT code and VASP differed by 0.01 eV per atom on average in the coupling's effect on the formation energy.", "The hull is built from a list of measured and predicted phases of these elements, in the same method. Most of those were relaxed by a learned potential and then loosely by DFT, which in a few left the potential's cell as it was.", "In our tests the cohesive energies of 22 transition metals missed by 0.4 eV per atom on average, and a compound carries its elements' errors in proportion.", "Without spin–orbit coupling, which lowers free atoms of Tl, Pb, Bi and Po, the cohesive energy is too high.", "The states at the Fermi level are averaged over about 0.1 eV.", "A label such as S1 counts that element's sites, in the structure's order.", "Our list of phases has no other structure of this formula, so none was compared.", "Without a U, r²SCAN can turn an insulating sulfide or selenide with moments into a metal, as r²SCAN did GaV₄S₈ in our tests, though most such metals had no gap in HSE06 either.", "r²SCAN can give a metal moments that are too large, or that the real one lacks, and can choose the wrong order."], "structure": {"cell": {"a": 6.134, "b": 10.682, "c": 7.47, "beta": 106.09}, "sites": [["Tl", "4g", 0, 0.1649, 0], ["Al", "2c", 0, 0, 0.5], ["Cr", "4h", 0, 0.33, 0.5], ["S", "4i", 0.2731, 0, 0.3245], ["S", "8j", 0.2282, 0.1673, 0.6794]], "relaxed_in": "r²SCAN", "before_relaxation": {"source": "a calculated one from the Alexandria database", "space_group": "C2/m", "cell": {"a": 6.123, "b": 10.653, "c": 7.577, "beta": 105.55}, "sites": [["Tl", "4g", 0, 0.164, 0], ["Al", "2c", 0, 0, 0.5], ["Cr", "4h", 0, 0.3289, 0.5], ["S", "4i", 0.2766, 0, 0.3276], ["S", "8j", 0.2284, 0.1681, 0.6775]]}}, "values": {"formation_energy_eV_per_atom": -0.885, "energy_above_hull_meV_per_atom": 58, "cohesive_energy_eV_per_atom": 3.84, "band_gap_eV": 0.0, "states_at_fermi_level_per_eV_per_atom": 0.24, "unenhanced_sommerfeld_coefficient_mJ_per_K2_per_mol_of_atoms": 0.57, "density_g_per_cm3": 5.17, "volume_Å3_per_atom": 21.38, "magnetic_order": "ferromagnetic", "kind_of_order_is_decided_in_this_method": true, "net_moment_μB_per_formula_unit": 5.37, "formation_energy_with_spin_orbit_eV_per_atom": -0.859, "band_gap_with_spin_orbit_eV": 0.0, "states_at_fermi_level_with_spin_orbit_per_eV_per_atom": 0.24, "dimensions_of_bonding": 3, "is_polar": false, "nearest_neighbours_Å": {"Al–S": 2.4, "Cr–S": 2.4, "Tl–S": 3.08}, "neighbours": {"Tl": "6 S (2 at 3.08 and 4 at 3.09 Å) and 3 Tl (1 at 3.52 and 2 at 3.56 Å)", "Al": "6 S (2 at 2.40 and 4 at 2.43 Å) [AlS₆ octahedron, angles 85 to 95°]", "Cr": "6 S (2 at 2.40, 2 at 2.41 and 2 at 2.44 Å) [CrS₆ octahedron, angles 84 to 95°]", "S1": "1 Al at 2.40 Å, 2 Cr at 2.44 Å and 2 Tl at 3.09 Å", "S2": "2 Cr at 2.40 and 2.41 Å, 1 Al at 2.43 Å and 2 Tl at 3.08 and 3.09 Å"}, "shortest_distances_of_other_pairs_Å": {"Cr–Cr": 3.51, "Al–Cr": 3.53}, "lowest_mixture_of_other_formulas": [{"formula": "TlCr3S5", "space_group": "C2/m", "share_of_atoms": 0.545, "formation_energy_eV_per_atom": -0.988, "structure_is_from": "the Materials Project"}, {"formula": "TlAlS2", "space_group": "C2/c", "share_of_atoms": 0.364, "formation_energy_eV_per_atom": -1.055, "structure_is_from": "the Materials Project"}, {"formula": "Tl2S5", "space_group": "P2_12_12_1", "share_of_atoms": 0.076, "formation_energy_eV_per_atom": -0.201, "structure_is_from": "the Materials Project"}, {"formula": "Tl4S3", "space_group": "P2_1/c", "share_of_atoms": 0.015, "formation_energy_eV_per_atom": -0.382, "structure_is_from": "the Materials Project"}], "energy_above_that_mixture_meV_per_atom": 58}, "notes_on_the_results": {"notes": ["Through its 6 S, Tl shares edges with 3 Tl, 2 Al and 4 Cr, and corners with 2 Al and 4 Cr. Through its 6 S, Al shares edges with 4 Tl and 6 Cr, and corners with 4 Tl. Through its 6 S, Cr shares edges with 4 Tl, 3 Al and 3 Cr, and corners with 4 Tl.", "The formation energy is relative to hcp Tl, fcc Al, antiferromagnetic bcc Cr and orthorhombic S₈.", "Its Fermi level lies about 0.7 eV below a gap of about 0.8 eV, with 1 hole between them for every 11 atoms."]}, "run_times": {"relaxation_and_ground_state": ["The learned potential PET-OMat, first guess at the structure, which DFT may not use (11 atoms): 11 s on 4 vCPUs (AMD EPYC).", "Our DFT code, r²SCAN single point, 2 runs (11 atoms): 16 s (180 k-points, light settings) and 19 s (45 k-points, spin-polarised) on 4 vCPUs (Intel Xeon).", "Our DFT code, r²SCAN single point, 15 runs (spin-polarised, light settings): from 7 s (22 atoms, 80 k-points) to 21 s (22 atoms, 90 k-points) on 16 vCPUs, summing to 3.5 min.", "Our DFT code, r²SCAN relaxation, 7 runs (spin-polarised): from 24 s (11 atoms, 180 k-points, 6 steps) to 2.9 min (44 atoms, 128 k-points, 2 steps) on 16 vCPUs (Intel Xeon), summing to 7.3 min.", "Our DFT code, r²SCAN single point with band energies (11 atoms, 8×8×8 k-mesh, bands at 300 k-points, spin-polarised): 49 s on 16 vCPUs (Intel Xeon).", "Our DFT code, r²SCAN single point with density of states (11 atoms, 80 k-points, 640-point k-mesh for the density of states, spin-polarised): 33 s on 16 vCPUs (Intel Xeon).", "Our DFT code, r²SCAN+SOC single point with density of states (11 atoms, 80 k-points, 640-point k-mesh for the density of states): 73 s on 16 vCPUs (Intel Xeon).", "Together these used 3.6 vCPU-hours."]}}